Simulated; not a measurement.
{"formula": "Sr2CuTeO6", "space_group": "I4/m", "property": "relaxed structure and formation energy", "method": {"name": "r²SCAN", "program": "dft", "known_error": "On oxides and halides in our tests, it missed measured formation enthalpies by 0.07 eV per atom and volumes by 1% on average. Its competing phases and elements may have used any of our builds. Put on one zero, their energies agreed within 0.13 meV per atom in nine of ten, but about one magnetic run in fifty ended in another state."}, "notes": ["A learned potential took the relaxation's first steps, and DFT finished it. No distortion of lower symmetry was looked for, except any that an order of spins or orbitals brings, so the crystal may be unstable against one.", "The values with spin–orbit coupling rest on a further run, with no atom moved and the spins started along c. All the others leave it out.", "The hull is built from a list of measured and predicted phases of these elements, in the same method. Most of those were relaxed by a learned potential and then loosely by DFT, which in a few left the potential's cell as it was.", "In our tests the cohesive energies of 22 transition metals missed by 0.4 eV per atom on average, and a compound carries its elements' errors in proportion.", "A label such as O1 counts that element's sites, in the structure's order.", "The formation energy is relative to fcc Sr (ferromagnetic in r²SCAN, unlike the real metal; the moments lower that metal by about 8 meV per Sr atom), fcc Cu, trigonal Te and O₂ molecules.", "Our list of phases has no other structure of this formula, so none was compared.", "Its gap is called direct or indirect in the zone of the magnetic cell, which is twice as large as the crystal's primitive cell and folds its bands.", "r²SCAN can choose the wrong magnetic order, or give one to a crystal that really has none."], "caution": "Some of these results are doubtful; see the notes after them.", "structure": {"cell": {"a": 5.415, "c": 8.564}, "sites": [["Sr", "4d", 0, 0.5, 0.25], ["Cu", "2a", 0, 0, 0], ["Te", "2b", 0, 0, 0.5], ["O", "4e", 0, 0, 0.2762], ["O", "8h", 0.2017, 0.3025, 0]], "relaxed_in": "r²SCAN", "before_relaxation": {"source": "a measured one from the Crystallography Open Database", "space_group": "I4/m", "cell": {"a": 5.431, "c": 8.466}, "sites": [["Sr", "4d", 0, 0.5, 0.25], ["Cu", "2a", 0, 0, 0], ["Te", "2b", 0, 0, 0.5], ["O", "4e", 0, 0, 0.28], ["O", "8h", 0.206, 0.297, 0]]}}, "values": {"formation_energy_eV_per_atom": -2.025, "energy_above_hull_meV_per_atom": 0, "cohesive_energy_eV_per_atom": 4.71, "band_gap_eV": 1.16, "gap_is_direct": false, "least_direct_gap_eV": 1.32, "density_g_per_cm3": 6.11, "volume_Å3_per_atom": 12.56, "magnetic_order": "antiferromagnetic", "kind_of_order_is_decided_in_this_method": true, "net_moment_μB_per_formula_unit": 0.0, "formation_energy_with_spin_orbit_eV_per_atom": -2.018, "band_gap_with_spin_orbit_eV": 1.15, "dimensions_of_bonding": 3, "is_polar": false, "nearest_neighbours_Å": {"Te–O": 1.92, "Cu–O": 1.97, "Sr–O": 2.63}, "neighbours": {"Sr": "12 O (4 at 2.63, 4 at 2.72 and 4 at 3.14 Å) [distorted SrO₁₂ cuboctahedron]", "Cu": "6 O (4 at 1.97 and 2 at 2.36 Å) [CuO₆ octahedron, uneven bonds]", "Te": "6 O (2 at 1.92 and 4 at 1.94 Å) [TeO₆ octahedron]", "O1": "1 Te at 1.92 Å, 1 Cu at 2.36 Å (Te–O–Cu 180°) and 4 Sr at 2.72 Å", "O2": "1 Te at 1.94 Å, 1 Cu at 1.97 Å (Te–O–Cu 157°) and 4 Sr (2 at 2.63 and 2 at 3.14 Å)"}, "shortest_distances_of_other_pairs_Å": {"Sr–Cu": 3.45, "Sr–Te": 3.45, "Sr–Sr": 3.83}, "lowest_mixture_of_other_formulas": [{"formula": "Sr3TeO6", "space_group": "P-1", "share_of_atoms": 0.5, "formation_energy_eV_per_atom": -2.558, "structure_is_from": "the Materials Project"}, {"formula": "SrTeO4", "space_group": "Pbcn", "share_of_atoms": 0.3, "formation_energy_eV_per_atom": -1.962, "structure_is_from": "the Materials Project"}, {"formula": "CuO", "space_group": "C2/c", "share_of_atoms": 0.2, "formation_energy_eV_per_atom": -0.771, "structure_is_from": "the Materials Project"}], "energy_above_that_mixture_meV_per_atom": -3}, "measured": ["Measured at an unlisted temperature: a = 5.431 Å and c = 8.466 Å (Iwanaga et al., Journal of Solid State Chemistry 147, 291, 1999; COD 1521260). The relaxed volume is 0.6% larger. In the measured cell, the relaxed fractional coordinates put every atom within 0.04 Å of its measured place.", "The measured magnetic order is antiferromagnetic, in a Néel pattern, by neutron diffraction, at low temperature (quoted by Babkevich et al., arXiv:1605.09714, 2016).", "The measured ordered moment of its Cu atoms is 0.69 μB, at 1.5 K, by neutron diffraction (quoted by Babkevich et al., arXiv:1605.09714, 2016).", "The measured Néel temperature is about 29 K, by neutron diffraction (quoted by Babkevich et al., arXiv:1605.09714, 2016).", "The measured direction of the moments is in the basal plane, by neutron diffraction (quoted by Babkevich et al., arXiv:1605.09714, 2016).", "The measured Weiss temperature is −80 K (quoted by Mustonen et al., arXiv:1812.05619, 2018).", "A real order can be non-collinear, or repeat over a longer distance than any of the few arrangements that are calculated.", "An ordered moment that is measured by neutrons includes the orbital part, and in an antiferromagnet is lowered by zero-point fluctuations of the spins, while a calculated one is the spin within a sphere.", "Measured: volume 12.49 Å³/atom (diffraction)."], "notes_on_the_results": {"notes": ["Through its 12 O, Sr shares faces with 6 Sr, 4 Cu and 4 Te, and corners with 12 Sr. Through its 6 O, Cu shares faces with 8 Sr, and corners with 6 Te. Through its 6 O, Te shares faces with 8 Sr, and corners with 6 Cu.", "The relaxed crystal is itself among the listed phases, one from the Materials Project, and the Materials Project or the COD lists a sample in its space group.", "Without a U, the gap in r²SCAN of a compound with moments on an open d shell can be several times too narrow."]}, "run_times": {"relaxation_and_ground_state": ["r²SCAN single point, 10 runs: from 5 s (10 atoms, 144 k-points, spin-polarised, light settings) to 39 s (20 atoms, 216 k-points, spin-polarised) on 4 vCPUs, summing to 2.6 min.", "r²SCAN single point, 3 runs (spin-polarised, light settings): from 8 s (20 atoms, 72 k-points) to 18 s (40 atoms, 64 k-points) on 16 vCPUs (AMD EPYC), summing to 35 s.", "r²SCAN relaxation (10 atoms, 144 k-points, spin-polarised, 5 steps): 13 s on 4 vCPUs (AMD EPYC 9R45).", "r²SCAN relaxation (20 atoms, 216 k-points, spin-polarised, 4 steps): 15 s on 16 vCPUs (AMD EPYC).", "r²SCAN single point with band energies (20 atoms, 216 k-points, bands at 87 k-points, spin-polarised): 48 s on 4 vCPUs (AMD EPYC 9R45).", "r²SCAN single point with band energies, 2 runs (20 atoms, spin-polarised): 10 s (30 k-points, bands at 13 k-points) and 19 s (216 k-points, bands at 58 k-points) on 16 vCPUs (AMD EPYC).", "r²SCAN+SOC single point with band energies (20 atoms, 30 k-points, bands at 13 k-points): 9.0 min on 4 vCPUs (Intel Xeon Platinum 8124M).", "Together these used 72 vCPU-minutes."]}}